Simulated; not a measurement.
{"formula": "C4H3N3", "space_group": "Pc", "property": "Bader charges", "method": {"name": "r²SCAN+rVV10, with Bader's analysis of the density", "program": "our DFT code", "known_error": "In our tests on over 100 crystals, our DFT code's and VASP's mean charges of an element differed by 0.01 e in the median, and by about 0.3 e at most, in perchlorates, where our DFT code's match a calculation with all the electrons."}, "notes": ["Sites are numbered by element in the order of the structure's list, and are given only where an element's atoms differ by 0.05 e or more.", "A Bader charge is not an oxidation state: in a salt it's usually smaller, and in an alloy it also counts how the atoms share the space.", "Our own script averages the atoms' charges, and gives any maximum of the density on a bond between two like atoms of a non-metal or metalloid to those atoms.", "The remaining notes are on the crystal's structure and ground state.", "In a crystal of molecules, the gap in r²SCAN+rVV10 was typically 35 to 45% narrower than by G₀W₀ in our tests."], "values": {"mean_charges_e": {"C": 0.76, "H": 0.28, "N": -1.29}, "charges_of_unlike_sites_e": {"C1": 1.1, "C2": 0.45, "C3": 0.56, "C4": 0.92, "H1": 0.54, "H2": 0.16, "H3": 0.13, "N1": -1.35, "N2": -1.22, "N3": -1.29}, "mean_basin_volumes_Å3": {"C": 9.3, "H": 4.7, "N": 16.9}}, "structure": {"cell": {"a": 5.607, "b": 3.606, "c": 10.168, "beta": 97.26}, "sites": [["C", "2a", 0, 0.0751, 0], ["C", "2a", 0.3305, 0.1528, 0.4378], ["C", "2a", 0.3392, 0.1623, 0.5739], ["C", "2a", 0.5269, 0.3008, 0.6656], ["H", "2a", 0.056, 0.0358, 0.794], ["H", "2a", 0.4568, 0.2422, 0.3726], ["H", "2a", 0.8247, 0.2023, 0.9911], ["N", "2a", 0.1142, 0.0023, 0.3933], ["N", "2a", 0.1302, 0.018, 0.6119], ["N", "2a", 0.6808, 0.4162, 0.7414]], "relaxed_in": "r²SCAN+rVV10", "starting_structure": "a measured one from the Crystallography Open Database"}, "ground_state": {"method": "r²SCAN+rVV10", "program": "our DFT code", "energy_above_hull_meV_per_atom": 247, "magnetic_order": "none"}, "notes_on_the_results": {"notes": ["The remaining notes are on the crystal's structure and ground state.", "Its volume ends 5% smaller than in the measured structure from which it began. The calculation leaves out thermal and zero-point expansion."]}, "run_times": {"this_property": ["Our DFT code, r²SCAN+rVV10 single point with Bader charges (20 atoms, 180 k-points): 15 s on 16 vCPUs (AMD EPYC)."]}}